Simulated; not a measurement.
{"formula": "NiCu", "space_group": "P4/nmm", "property": "magnetic ground state among collinear orders", "method": {"name": "r²SCAN", "program": "dft", "known_error": "On metals of V to Ni other than oxides and halides in our tests, it told rightly whether a magnet has a net moment or is an antiferromagnet in 82 of 96, made strong magnets' net moments 14% too large on average, and gave moments to 13 of 22 that have no magnetic order. Its competing phases and elements may have used one too. Put on one zero, their energies agreed within 0.13 meV per atom in nine of ten, but about one magnetic run in fifty ended in another state."}, "notes": ["The moments are spins alone, and a site's is that within a sphere whose radius is about 0.4 of its atom's shortest bond.", "Moments that are too large can reverse the polarisation's sign, as they do in iron.", "In our tests r²SCAN made most magnetic metals' net moments too large, a few by over half. A weak moment can be several times too large, and even a large one may not be real."], "caution": "Some of these results are doubtful; see the notes after them.", "values": {"magnetic_order": "ferromagnetic", "kind_of_order_is_decided_in_this_method": false, "net_moment_μB_per_formula_unit": 0.62, "magnetisation_T": 0.33, "site_moments_μB": {"Ni": 0.69}, "spin_polarisation_at_fermi_level_percent": -54, "list_of_orders": [{"order": "spins opposed in none of the Ni–Ni pairs at 2.42 Å, all at 5.69 Å and all at 7.07 Å", "energy_meV_per_magnetic_atom": -1.5}, {"order": "parallel spins", "energy_meV_per_magnetic_atom": 0}, {"order": "spins opposed in 1/4 of the Ni–Ni pairs at 2.42 Å, 3/4 at 5.69 Å and all at 7.07 Å (0.5 μB on Ni)", "energy_meV_per_magnetic_atom": 36}, {"order": "spins opposed in 1/4 of the Ni–Ni pairs at 2.42 Å, 1/4 at 5.69 Å and none at 7.07 Å (0.4 μB on Ni)", "energy_meV_per_magnetic_atom": 48}]}, "structure": {"origin_choice": 2, "cell": {"a": 2.489, "c": 7.073}, "sites": [["Ni", "2c", 0.25, 0.25, 0.1176], ["Cu", "2c", 0.25, 0.25, 0.629]], "relaxed_in": "r²SCAN", "starting_structure": "a calculated one from the Alexandria database"}, "ground_state": {"method": "r²SCAN", "program": "dft", "energy_above_hull_meV_per_atom": 30}, "notes_on_the_results": {"notes": ["By their coarse meshes of k-points, the list's energies can be several meV off.", "The polarisation is averaged over about 0.1 eV, and is negative since it favours the minority spin.", "The magnetic order is undecided, since the lowest states are too close to rank with confidence. One of them has opposed spins and no net moment, and the values are for another.", "This is the lowest state found from 12 collinear starts. The list's distances and energies, per Ni, are from rougher runs with fewer k-points, on the structure relaxed from parallel spins. With the full k-points, and relaxed only where that promised a gain, the best other state lies 0.9 meV per Ni higher. The list leaves out further states, from +50 up."]}}